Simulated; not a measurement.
{"series": "Guests put into the same voids of amorphous Pd₈₀Si₂₀, in which only the guest changes", "guest": "Cu", "host": "amorphous Pd₈₀Si₂₀", "what": "One extra Cu atom, put in turn into each cell's roomiest void and the roomiest that lies 4.5 Å or more from that, and the lowest way that was found out of the place in which it comes to rest. That can be the site of a host atom, which it has pushed away. These are single hops, often uphill or with neighbours moving too, and not a path across the film.", "method": "Plane-wave PAW DFT in our DFT code, in neutral cells at the host's own lattice, with a Gaussian smearing of 0.1 eV and no vibrational terms. r²SCAN relaxed the atoms to about 0.025 eV/Å, and ran climbing-image elastic bands to 0.06, at the one k-point (¼, ¼, ¼) and without the program's default test that a top has only one unstable direction. Its energies are single points with a search for lower electronic states, on a shifted 2×2×2 mesh, with a smooth cutoff centred on 510 eV, and are extrapolated to no smearing. PBEsol and RPBE have the same structures, scaled to the host's volume in that functional, with no relaxation or search of their own, so a very low barrier can come out negative. They start from r²SCAN's state, or for a foreign guest from V to Ni afresh, with a moment on it.", "search": "The learned potential PET-MAD-S 1.6 let the guest fall, up to six times, to any lower state that it found within 2 Å or behind a barrier under 0.3 eV. It then pulled it in up to 16 directions until it rested in a well 2 Å or more away, and relaxed up to six of those paths. r²SCAN ran up to four of the lowest. From r²SCAN's start, another learned potential then made bands to up to 32 points around the guest, and r²SCAN ran up to three of the lowest. Where r²SCAN met a lower start, both searches proposed again from there, for up to six rounds in all. r²SCAN's lowest band from the last start that moves the guest 1.8 Å or more is given, with any that ends in a well preferred.", "definitions": "The solution energy is the cell's with the guest, less the host's and that of an atom of the guest's element. Where the host relaxed to a lower state once the guest was taken out, that state is the reference (host_settled_by_eV). The barrier is the path's top over its start, and the top over the element is the sum of those two. Any settling of the glass along the path counts in its top and end. An element's reference is its crystal, relaxed in each functional: face-centred cubic Cu. A rate is (kT/h) exp(−barrier/kT), with that prefactor assumed, for a guest that is already at the start. It ignores the hop back, and so is no rate of diffusion. Neighbours lie within 0.45 Å of the sum of the two covalent radii. Charges and volumes are Bader's, and are null where the program warned of unstable basins at or beside the guest, and for Be, whose charges proved erratic. Moments are Hirshfeld's, and in a host that is otherwise no magnet a small one on the cell alone may be an artefact. atoms_near lists those within 3.6 Å of the guest, by their x, y and z from it in Å. band is at the one k-point, and gives each image's distance of the guest from its start in Å, and its energy in eV. Of the other bands, an unfinished one was usually stopped as too high, so its top is no saddle, and one to no well ends under 0.05 eV below its top. band's_warnings are the program's own codes. estimated_change_at_a_relaxed_volume_eV comes from the pressures and the bulk modulus, and isn't included in any value.", "lab_check": "This missed its check. In 16 scored cases in Pd–Cu–Si and Fe–Ni–B glasses, the main method's mean barrier was on average 58% from the measured activation energy of diffusion (as tabulated by Faupel et al., Rev. Mod. Phys., 2003), and too low in all, where our mark was 25%. So these single hops' barriers and rates shouldn't be taken for those of long-range diffusion. Changes between guests in one glass were off by a mean of 0.84 eV, or 95% of their measured size, and 29 of the 45 over 0.3 eV had the right sign. No solution energy was checked.", "known_errors": "Sites differ, so in nitrides and carbides a case's mean solution energy has a standard error of about 0.24 eV (34% of its typical size), and its mean barrier one of 0.23 eV (18%). In other hosts those are 0.16 eV (26%) and 0.18 eV (16%). A missed path leaves a barrier too high, and a missed site leaves a solution energy too high and usually its barrier too low. A settling of the glass that no run exposed counts as binding, and leaves a solution energy too low. The later rounds of the search lowered the first round's top by over 0.1 eV in 161 of 791 voids. In 5% of hops the motion across the top is chiefly the host's, so the barrier of the guest's own step may differ. In 15 cases, a search twice as hard from another seed moved 90 solution energies by a mean of 0.24 eV (31% of their mean size): 22 down and 14 up by over 0.1 eV, and at worst by 2.0. It moved 88 barriers by a mean of 0.29 eV (22% of their mean size): 22 down and 24 up by over 0.1 eV, and at worst by 2.5. It moved those 15 cases' mean barriers by a mean of 0.16 eV (12% of their mean size). Going from the one k-point to the mesh moved 1309 barriers of voids and vacancies by a mean of 0.05 eV (5% of their mean size), and a 3×3×3 mesh then moved 16 voids' barriers by a mean of 0.02 eV (1% of their mean size). VASP's r²SCAN, on the same structures, differed from 23 barriers by a mean of 0.005 eV (0.5% of their mean size). The test of a top's order left 13 voids' barriers unchanged, 12 of them in metallic glasses. Three more, in trial cells of nitrides, gave no comparison, as the repeat found a lower start. No larger cell was tried.", "the_host": {"cells": "3 periodic cells with no surface, chosen from four or five for a low energy and no strong Bragg peak, though so small a cell can be partly ordered or demixed. Learned potentials quenched them from the melt (NEP89, under 1 GPa, at about 2 and 8 K/ps). The learned PET-MAD-S 1.6 annealed each briefly and kept whichever of 490 or more local disturbances, swaps of unlike atoms among them, lowered it, and r²SCAN relaxed it to about zero stress. Such a glass can still settle further, and a deposited film can be more porous, less pure or crystalline.", "atoms_in_a_cell": {"Pd": 80, "Si": 20}, "in_r²SCAN_without_spin": {"density_g_cm3": 10.2, "one_cell's_rough_bulk_modulus_GPa": 170, "states_at_the_Fermi_level_per_eV_and_atom": 0.42, "mean_Bader_charges_e": {"Pd": -0.27, "Si": 1.08}}}, "over_the_voids": {"solution_energy_eV": {"count": 6, "mean": {"r²SCAN": 0.37, "PBEsol": 0.31, "RPBE": 0.34}, "r²SCAN's_range": [0.11, 0.62], "r²SCAN's_standard_error": 0.08, "methods'_agreement_beyond_0.05_eV": {"on_each_member's_sign": {"agree": 6, "disagree": 0}, "on_each_pair's_order": {"agree": 10, "disagree": 2, "too_close_to_tell": 3}}}, "barrier_eV": {"count": 6, "mean": {"r²SCAN": 0.86, "PBEsol": 0.97, "RPBE": 0.8}, "r²SCAN's_range": [0.53, 1.22], "r²SCAN's_standard_error": 0.11, "methods'_agreement_beyond_0.05_eV": {"on_each_member's_sign": {"agree": 6, "disagree": 0}, "on_each_pair's_order": {"agree": 9, "disagree": 1, "too_close_to_tell": 5}}}, "top_over_the_element_eV": {"count": 6, "mean": {"r²SCAN": 1.24, "PBEsol": 1.27, "RPBE": 1.14}, "r²SCAN's_range": [0.87, 1.61], "r²SCAN's_standard_error": 0.11, "methods'_agreement_beyond_0.05_eV": {"on_each_member's_sign": {"agree": 6, "disagree": 0}, "on_each_pair's_order": {"agree": 13, "disagree": 1, "too_close_to_tell": 1}}}}, "voids": [{"cell": 1, "solution_energy_eV": {"r²SCAN": 0.53, "PBEsol": 0.51, "RPBE": 0.52}, "barrier_eV": {"r²SCAN": 0.76, "PBEsol": 0.83, "RPBE": 0.69}, "top_over_the_element_eV": {"r²SCAN": 1.29, "PBEsol": 1.34, "RPBE": 1.2}, "end_over_start_eV": {"r²SCAN": 0.18, "PBEsol": 0.25, "RPBE": 0.13}, "log10_of_the_hop's_rate_per_s": {"100 °C": {"r²SCAN": 2.6, "PBEsol": 1.7, "RPBE": 3.6, "spread": 1.9}, "400 °C": {"r²SCAN": 7.5, "PBEsol": 7.0, "RPBE": 8.0, "spread": 1.0}}, "in_r²SCAN": {"start's_distance_from_the_void_Å": 0.8, "at_the_start": {"neighbours": {"Pd": {"count": 9, "shortest_Å": 2.39, "mean_Å": 2.63}, "Si": {"count": 1, "shortest_Å": 2.36, "mean_Å": 2.36}}, "charge_e": 0.19, "volume_Å³": 10.5, "moment_μB": 0.0, "atoms_near": "Si 2.02 -1.16 0.41; Pd -0.47 2.30 0.46; Pd -2.03 -0.36 -1.40; Pd 0.23 -2.18 -1.19; Pd 0.63 0.52 2.40; Pd 1.70 -0.06 -1.97; Pd -2.09 -0.11 1.65; Pd -0.06 -2.14 1.67; Pd 2.46 1.28 0.20; Si -2.03 -2.07 0.32; Pd -0.44 1.82 -2.33; Si -0.36 -0.60 -3.06; Si 1.04 3.27 -0.97"}, "host_atoms_displaced_over_1_Å_at_the_start": {}, "rise_in_the_cell's_pressure_on_insertion_GPa": 1.42, "estimated_change_at_a_relaxed_volume_eV": {"solution_energy": -0.06, "barrier": -0.05}, "at_the_top": {"neighbours": {"Pd": {"count": 7, "shortest_Å": 2.39, "mean_Å": 2.53}}, "charge_e": 0.26, "volume_Å³": 11.6, "moment_μB": 0.0, "atoms_near": "Pd -0.29 -2.03 -1.21; Pd 1.78 1.08 1.25; Pd -0.96 1.62 1.56; Pd 1.73 0.95 -1.60; Pd -1.96 0.39 -1.61; Pd -2.24 -1.20 0.58; Pd -0.12 -0.91 2.56; Si -0.06 -2.78 1.12; Si 1.73 -1.38 -2.17; Si -1.68 2.83 -0.40; Pd -0.08 -0.25 -3.45; Pd 0.93 3.33 -0.25; Pd -0.53 2.51 -2.50"}, "moving_most_across_the_top": "the guest", "at_the_end": {"neighbours": {"Pd": {"count": 9, "shortest_Å": 2.46, "mean_Å": 2.65}, "Si": {"count": 1, "shortest_Å": 2.38, "mean_Å": 2.38}}, "charge_e": 0.18, "volume_Å³": 11.1, "moment_μB": 0.0}, "jump_Å": 3.56, "neighbours_left_behind": 7, "other_atoms_that_moved_over_1_Å": ["Pd 1.2", "Si 1.0", "Pd 1.0"], "band": [[0.0, 0.0], [0.3, 0.17], [1.1, 0.52], [1.4, 0.55], [1.8, 0.62], [2.4, 0.76], [3.3, 0.34], [3.4, 0.33], [3.5, 0.29], [3.6, 0.22]], "other_bands'_tops_eV": ["0.76", "0.99", "1.19", "0.91 (unfinished)", "1.03 (unfinished)"], "moved_with_spin": false, "rise_in_the_cell's_pressure_from_start_to_top_GPa": 0.5}}, {"cell": 1, "solution_energy_eV": {"r²SCAN": 0.11, "PBEsol": 0.07, "RPBE": 0.08}, "barrier_eV": {"r²SCAN": 1.22, "PBEsol": 1.11, "RPBE": 1.19}, "top_over_the_element_eV": {"r²SCAN": 1.32, "PBEsol": 1.18, "RPBE": 1.27}, "end_over_start_eV": {"r²SCAN": 1.0, "PBEsol": 0.98, "RPBE": 0.98}, "log10_of_the_hop's_rate_per_s": {"100 °C": {"r²SCAN": -3.6, "PBEsol": -2.1, "RPBE": -3.2, "spread": 1.5}, "400 °C": {"r²SCAN": 4.0, "PBEsol": 4.8, "RPBE": 4.2, "spread": 0.8}}, "in_r²SCAN": {"start's_distance_from_the_void_Å": 0.9, "at_the_start": {"neighbours": {"Pd": {"count": 9, "shortest_Å": 2.49, "mean_Å": 2.67}, "Si": {"count": 2, "shortest_Å": 2.55, "mean_Å": 2.66}}, "charge_e": 0.23, "volume_Å³": 11.2, "moment_μB": 0.0, "atoms_near": "Pd 0.85 -2.32 0.27; Si -2.20 0.16 1.28; Pd -1.34 2.17 0.30; Pd 1.51 1.25 1.73; Pd 1.53 1.97 -0.86; Pd -1.57 -1.71 -1.26; Pd -1.05 0.81 -2.29; Pd 1.09 -0.84 -2.32; Pd -0.78 -1.32 2.25; Si 1.63 -1.00 2.01; Pd 2.89 -0.47 -0.29; Pd -3.34 0.41 -0.70; Si -0.32 2.93 -1.88"}, "host_atoms_displaced_over_1_Å_at_the_start": {"Si": 1}, "rise_in_the_cell's_pressure_on_insertion_GPa": 1.3, "estimated_change_at_a_relaxed_volume_eV": {"solution_energy": -0.05, "barrier": -0.02}, "at_the_top": {"neighbours": {"Pd": {"count": 8, "shortest_Å": 2.49, "mean_Å": 2.68}, "Si": {"count": 2, "shortest_Å": 2.49, "mean_Å": 2.49}}, "charge_e": 0.15, "volume_Å³": 11.6, "moment_μB": 0.0, "atoms_near": "Pd 0.34 -0.28 -2.45; Si -2.41 -0.47 -0.39; Si 0.04 1.53 1.97; Pd 0.02 -2.13 1.38; Pd 2.29 -0.23 1.15; Pd -1.82 1.88 0.25; Pd 0.42 2.23 -1.35; Pd -1.71 -0.18 2.09; Pd 1.70 -2.07 -0.81; Pd -1.08 -2.58 -1.32; Pd 2.70 0.77 -1.52; Pd 0.70 -0.11 3.44"}, "moving_most_across_the_top": "Si, 2.5 Å from the guest", "at_the_end": {"neighbours": {"Pd": {"count": 9, "shortest_Å": 2.48, "mean_Å": 2.71}, "Si": {"count": 2, "shortest_Å": 2.37, "mean_Å": 2.39}}, "charge_e": 0.12, "volume_Å³": 11.2, "moment_μB": 0.0}, "jump_Å": 2.58, "neighbours_left_behind": 7, "other_atoms_that_moved_over_1_Å": ["Pd 2.1", "Pd 1.7", "Si 1.2"], "band": [[0.0, 0.0], [0.2, 0.13], [0.4, 0.41], [0.6, 0.56], [1.0, 0.61], [1.2, 0.6], [1.4, 0.95], [2.0, 1.11], [2.2, 1.14], [2.5, 1.07], [2.6, 1.01]], "other_bands'_tops_eV": ["1.22", "1.14 (to no well)", "1.27 (unfinished)", "1.52 (unfinished)", "1.98 (unfinished)"], "moved_with_spin": false, "rise_in_the_cell's_pressure_from_start_to_top_GPa": 0.21}}, {"cell": 2, "solution_energy_eV": {"r²SCAN": 0.16, "PBEsol": 0.11, "RPBE": 0.18}, "barrier_eV": {"r²SCAN": 0.71, "PBEsol": 0.74, "RPBE": 0.55}, "top_over_the_element_eV": {"r²SCAN": 0.87, "PBEsol": 0.85, "RPBE": 0.73}, "end_over_start_eV": {"r²SCAN": 0.62, "PBEsol": 0.61, "RPBE": 0.55}, "log10_of_the_hop's_rate_per_s": {"100 °C": {"r²SCAN": 3.3, "PBEsol": 2.8, "RPBE": 5.5, "spread": 2.7}, "400 °C": {"r²SCAN": 7.8, "PBEsol": 7.6, "RPBE": 9.0, "spread": 1.4}}, "in_r²SCAN": {"start's_distance_from_the_void_Å": 0.4, "at_the_start": {"neighbours": {"Pd": {"count": 8, "shortest_Å": 2.43, "mean_Å": 2.59}, "Si": {"count": 2, "shortest_Å": 2.49, "mean_Å": 2.51}}, "charge_e": 0.17, "volume_Å³": 10.8, "moment_μB": 0.0, "atoms_near": "Pd -0.24 -2.42 -0.09; Si 1.22 1.96 -0.91; Pd -0.38 2.34 0.83; Pd -0.56 0.14 2.46; Pd -1.04 1.50 -1.75; Si 0.41 -1.19 -2.20; Pd 2.27 -0.96 -0.70; Pd 2.09 1.00 1.27; Pd -1.99 -1.01 -1.63; Pd -2.65 0.34 0.73; Pd 1.57 -1.86 2.05; Pd 1.66 0.71 -2.93"}, "host_atoms_displaced_over_1_Å_at_the_start": {}, "rise_in_the_cell's_pressure_on_insertion_GPa": 1.21, "estimated_change_at_a_relaxed_volume_eV": {"solution_energy": -0.04, "barrier": -0.02}, "at_the_top": {"neighbours": {"Pd": {"count": 9, "shortest_Å": 2.55, "mean_Å": 2.72}, "Si": {"count": 2, "shortest_Å": 2.51, "mean_Å": 2.63}}, "charge_e": 0.23, "volume_Å³": 11.6, "moment_μB": 0.0, "atoms_near": "Si 0.47 0.67 -2.38; Pd 2.19 1.06 -0.74; Pd -2.25 -0.40 1.22; Pd 1.26 -1.99 1.17; Pd -0.22 1.74 1.97; Pd -1.90 0.73 -1.73; Pd -0.83 -2.55 -0.48; Si -0.25 -0.45 2.70; Pd -0.16 2.61 -1.02; Pd 1.28 -1.53 -2.10; Pd 2.15 0.32 2.08; Si -2.83 -1.33 -0.93; Pd -2.39 2.30 0.58"}, "moving_most_across_the_top": "Pd, 2.6 Å from the guest", "at_the_end": {"neighbours": {"Pd": {"count": 10, "shortest_Å": 2.55, "mean_Å": 2.72}, "Si": {"count": 2, "shortest_Å": 2.32, "mean_Å": 2.44}}, "charge_e": 0.13, "volume_Å³": 10.9, "moment_μB": 0.0}, "jump_Å": 2.03, "neighbours_left_behind": 3, "other_atoms_that_moved_over_1_Å": ["Si 1.8", "Pd 1.7", "Pd 1.4", "Pd 1.3", "Pd 1.3", "Pd 1.3", "Pd 1.0"], "band": [[0.0, 0.0], [0.1, 0.17], [0.3, 0.46], [0.7, 0.73], [1.3, 0.6], [1.6, 0.65], [1.9, 0.81], [2.1, 0.68], [2.0, 0.62], [2.0, 0.7], [2.0, 0.7]], "band's_warnings": ["neb_end_point"], "other_bands'_tops_eV": ["0.81", "1.01", "1.07", "1.51 (unfinished)", "1.68 (unfinished)"], "moved_with_spin": false, "rise_in_the_cell's_pressure_from_start_to_top_GPa": 0.32}}, {"cell": 2, "solution_energy_eV": {"r²SCAN": 0.42, "PBEsol": 0.47, "RPBE": 0.4}, "barrier_eV": {"r²SCAN": 0.53, "PBEsol": 0.5, "RPBE": 0.52}, "top_over_the_element_eV": {"r²SCAN": 0.95, "PBEsol": 0.97, "RPBE": 0.93}, "end_over_start_eV": {"r²SCAN": 0.4, "PBEsol": 0.25, "RPBE": 0.37}, "log10_of_the_hop's_rate_per_s": {"100 °C": {"r²SCAN": 5.7, "PBEsol": 6.2, "RPBE": 5.8, "spread": 0.5}, "400 °C": {"r²SCAN": 9.1, "PBEsol": 9.4, "RPBE": 9.2, "spread": 0.3}}, "in_r²SCAN": {"start's_distance_from_the_void_Å": 0.3, "at_the_start": {"neighbours": {"Pd": {"count": 9, "shortest_Å": 2.41, "mean_Å": 2.65}, "Si": {"count": 1, "shortest_Å": 2.33, "mean_Å": 2.33}}, "charge_e": 0.16, "volume_Å³": 11.1, "moment_μB": 0.0, "atoms_near": "Si 1.03 -0.02 2.09; Pd -0.12 0.04 -2.40; Pd -2.10 1.24 0.06; Pd 0.96 -2.11 0.82; Pd 2.57 0.23 0.18; Pd 0.48 2.41 -0.96; Pd -1.29 -0.65 2.24; Pd 0.01 2.13 1.75; Pd -2.14 -1.39 -1.20; Pd 1.94 -1.65 -1.72; Si -3.27 -0.68 0.83"}, "host_atoms_displaced_over_1_Å_at_the_start": {}, "rise_in_the_cell's_pressure_on_insertion_GPa": 1.64, "estimated_change_at_a_relaxed_volume_eV": {"solution_energy": -0.07, "barrier": 0.01}, "at_the_top": {"neighbours": {"Pd": {"count": 7, "shortest_Å": 2.44, "mean_Å": 2.65}, "Si": {"count": 2, "shortest_Å": 2.28, "mean_Å": 2.31}}, "charge_e": 0.11, "volume_Å³": 11.8, "moment_μB": 0.0, "atoms_near": "Si 1.92 0.38 1.18; Si -2.30 -0.21 -0.39; Pd 1.93 -1.43 -0.44; Pd -1.19 1.85 -1.15; Pd -0.78 -2.48 -0.20; Pd -1.82 0.92 1.63; Pd 1.06 2.48 0.50; Pd 0.94 0.77 -2.53; Pd -1.21 -0.88 -2.42; Pd 1.03 -2.27 2.12; Pd 3.24 0.95 -0.89; Si -1.32 3.15 0.88; Pd -2.77 -1.56 1.65"}, "moving_most_across_the_top": "the guest", "at_the_end": {"neighbours": {"Pd": {"count": 9, "shortest_Å": 2.54, "mean_Å": 2.68}, "Si": {"count": 2, "shortest_Å": 2.32, "mean_Å": 2.4}}, "charge_e": 0.14, "volume_Å³": 11.0, "moment_μB": 0.0}, "jump_Å": 3.05, "neighbours_left_behind": 6, "other_atoms_that_moved_over_1_Å": ["Pd 2.4"], "band": [[0.0, 0.0], [0.5, 0.24], [0.8, 0.38], [1.2, 0.48], [1.7, 0.58], [2.5, 0.35], [2.9, 0.25], [3.0, 0.23], [3.0, 0.17]], "other_bands'_tops_eV": ["0.58", "0.91 (unfinished)", "0.99 (unfinished)", "1.12 (unfinished)", "1.12 (unfinished)"], "moved_with_spin": false, "rise_in_the_cell's_pressure_from_start_to_top_GPa": -0.07}}, {"cell": 3, "doubts": ["Some of these results are doubtful; see the notes after them."], "solution_energy_eV": {"r²SCAN": 0.62, "PBEsol": 0.38, "RPBE": 0.53}, "barrier_eV": {"r²SCAN": 0.76, "PBEsol": 1.11, "RPBE": 0.73}, "top_over_the_element_eV": {"r²SCAN": 1.38, "PBEsol": 1.5, "RPBE": 1.26}, "end_over_start_eV": {"r²SCAN": 0.79, "PBEsol": 1.2, "RPBE": 0.75}, "log10_of_the_hop's_rate_per_s": {"100 °C": {"r²SCAN": 2.7, "PBEsol": -2.2, "RPBE": 3.0, "spread": 5.2}, "400 °C": {"r²SCAN": 7.5, "PBEsol": 4.8, "RPBE": 7.7, "spread": 2.9}}, "in_r²SCAN": {"start's_distance_from_the_void_Å": 2.1, "at_the_start": {"neighbours": {"Pd": {"count": 9, "shortest_Å": 2.51, "mean_Å": 2.65}, "Si": {"count": 1, "shortest_Å": 2.67, "mean_Å": 2.67}}, "charge_e": 0.25, "volume_Å³": 11.1, "moment_μB": 0.0, "atoms_near": "Pd 1.35 -2.00 0.71; Pd -0.49 -0.76 -2.35; Pd -0.83 -1.16 2.13; Pd -1.79 1.49 -1.08; Pd -0.20 2.29 1.22; Pd 0.97 1.81 -1.69; Si 0.93 0.35 2.47; Pd 2.41 0.96 0.69; Pd 2.28 -0.71 -1.57; Pd -2.72 -0.93 0.16; Si -2.34 0.94 1.63; Pd -1.03 -3.00 -0.30"}, "host_atoms_displaced_over_1_Å_at_the_start": {"Pd": 6, "Si": 2}, "rise_in_the_cell's_pressure_on_insertion_GPa": 0.99, "estimated_change_at_a_relaxed_volume_eV": {"solution_energy": -0.03, "barrier": -0.08}, "at_the_top": {"neighbours": {"Pd": {"count": 9, "shortest_Å": 2.47, "mean_Å": 2.72}, "Si": {"count": 1, "shortest_Å": 2.46, "mean_Å": 2.46}}, "charge_e": 0.2, "volume_Å³": 11.9, "moment_μB": 0.0, "atoms_near": "Si -0.73 -0.99 2.13; Pd 2.28 -0.29 0.92; Pd -2.04 1.26 0.71; Pd 1.65 0.85 -1.81; Pd -1.25 0.28 -2.32; Pd -2.19 -1.45 0.40; Pd 0.47 -1.99 -1.88; Pd 0.05 1.08 2.69; Pd -0.35 2.71 -0.97; Pd 1.76 2.37 0.68; Si 1.94 -2.65 0.06; Pd -0.39 -3.42 0.26; Si -2.52 2.07 -1.47; Pd 1.18 -2.47 2.31"}, "moving_most_across_the_top": "the guest", "at_the_end": {"neighbours": {"Pd": {"count": 9, "shortest_Å": 2.49, "mean_Å": 2.69}, "Si": {"count": 1, "shortest_Å": 2.43, "mean_Å": 2.43}}, "charge_e": 0.2, "volume_Å³": 11.6, "moment_μB": 0.0}, "jump_Å": 2.53, "neighbours_left_behind": 4, "other_atoms_that_moved_over_1_Å": ["Pd 2.1", "Pd 2.0", "Pd 1.8", "Si 1.7", "Pd 1.2"], "band": [[0.0, 0.0], [0.2, 0.11], [0.5, 0.24], [0.6, 0.24], [0.8, 0.49], [1.3, 0.7], [1.6, 0.68], [2.0, 0.72], [2.3, 0.8], [2.5, 0.77], [2.5, 0.73]], "other_bands'_tops_eV": ["1.54", "0.94 (unfinished)", "1.14 (unfinished)", "1.35 (unfinished)", "1.49 (unfinished)"], "moved_with_spin": false}, "notes_on_the_results": {"doubts": ["The end lies under 0.05 eV below the top, on the band or in the single points, so the guest may fall straight back."]}}, {"cell": 3, "solution_energy_eV": {"r²SCAN": 0.41, "PBEsol": 0.29, "RPBE": 0.37}, "barrier_eV": {"r²SCAN": 1.2, "PBEsol": 1.53, "RPBE": 1.12}, "top_over_the_element_eV": {"r²SCAN": 1.61, "PBEsol": 1.81, "RPBE": 1.48}, "end_over_start_eV": {"r²SCAN": 0.5, "PBEsol": 0.67, "RPBE": 0.52}, "log10_of_the_hop's_rate_per_s": {"100 °C": {"r²SCAN": -3.3, "PBEsol": -7.7, "RPBE": -2.2, "spread": 5.5}, "400 °C": {"r²SCAN": 4.2, "PBEsol": 1.7, "RPBE": 4.8, "spread": 3.1}}, "in_r²SCAN": {"start's_distance_from_the_void_Å": 2.8, "at_the_start": {"neighbours": {"Pd": {"count": 11, "shortest_Å": 2.56, "mean_Å": 2.71}}, "charge_e": 0.24, "volume_Å³": 11.4, "moment_μB": 0.0, "atoms_near": "Pd -0.75 0.90 2.27; Pd 1.41 1.95 -0.86; Pd 1.39 -1.94 0.92; Pd -0.69 -2.28 -0.99; Pd 0.99 -0.25 -2.43; Pd -2.65 -0.08 0.21; Pd -1.31 2.28 -0.39; Pd 1.95 0.68 1.77; Pd -1.21 -1.91 1.77; Pd -1.74 -0.12 -2.30; Pd 3.02 -0.32 -0.59; Pd 0.68 3.22 1.43"}, "host_atoms_displaced_over_1_Å_at_the_start": {"Pd": 13, "Si": 6}, "rise_in_the_cell's_pressure_on_insertion_GPa": 1.24, "estimated_change_at_a_relaxed_volume_eV": {"solution_energy": -0.05, "barrier": -0.11}, "at_the_top": {"neighbours": {"Pd": {"count": 7, "shortest_Å": 2.43, "mean_Å": 2.47}}, "charge_e": 0.24, "volume_Å³": 11.3, "moment_μB": 0.0, "atoms_near": "Pd -0.35 0.06 -2.40; Pd 0.21 -1.57 1.87; Pd 0.25 2.38 -0.54; Pd 2.08 -0.54 -1.20; Pd -1.55 0.70 1.80; Pd -1.73 -1.77 -0.13; Pd 1.10 1.02 2.08; Si 1.69 1.59 -2.17; Pd 0.41 -2.64 -1.79; Si 2.45 -0.88 2.24; Pd -2.53 2.46 -0.08; Pd 2.46 -2.51 0.53; Pd -2.95 0.23 -2.02"}, "moving_most_across_the_top": "the guest", "at_the_end": {"neighbours": {"Pd": {"count": 9, "shortest_Å": 2.5, "mean_Å": 2.67}, "Si": {"count": 2, "shortest_Å": 2.48, "mean_Å": 2.53}}, "charge_e": 0.23, "volume_Å³": 11.2, "moment_μB": 0.0}, "jump_Å": 2.65, "neighbours_left_behind": 5, "other_atoms_that_moved_over_1_Å": ["Pd 1.8", "Pd 1.7", "Pd 1.5", "Pd 1.4", "Pd 1.4", "Pd 1.4", "Si 1.2", "Pd 1.2", "Pd 1.0", "Pd 1.0"], "band": [[0.0, 0.0], [0.1, 0.14], [0.2, 0.19], [0.6, 0.47], [1.3], [2.6, 0.63], [2.6, 0.33]], "other_bands'_tops_eV": ["1.21", "0.85 (to no well)", "1.36 (unfinished)", "1.48 (unfinished)", "1.52 (unfinished)"], "moved_with_spin": false, "rise_in_the_cell's_pressure_from_start_to_top_GPa": 1.07}}], "run_times": ["a search for paths on the learned potential PET-MAD-S 1.6 (101 atoms): 2,637 s on 16 vCPUs (Intel Xeon).", "r²SCAN relaxations and elastic bands in our DFT code, for a guest in a void, 12 runs (101 atoms): 55 to 138 s each on one H200.", "searches for saddles and their ends with a learned potential, and not DFT, 6 runs (101 atoms): 46 to 100 s each on one shared H100.", "searches for lower electronic states, and single points in r²SCAN, PBEsol and RPBE, in our DFT code, 8 runs (100 to 101 atoms): 31 to 97 s each on one H200.", "r²SCAN relaxation of an element's crystal in our DFT code (1 atoms): 9 s on 8 vCPUs (AMD EPYC).", "PBEsol relaxation of an element's crystal in our DFT code (1 atoms): 7 s on 8 vCPUs (AMD EPYC).", "RPBE relaxation of an element's crystal in our DFT code (1 atoms): 8 s on 8 vCPUs (AMD EPYC).", "searches for lower electronic states, and single points in r²SCAN, PBEsol and RPBE, in our DFT code (100 atoms): 33 s on one H100."]}